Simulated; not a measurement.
{"material": "amorphous Ga₀.₉Ti₀.₁O₁.₁₃N₀.₂₈ on GaAs", "family": "amorphous insulators on silicon, germanium and other cubic channels", "design": {"channel": "GaAs", "host": "Ga", "guest": "Ti", "share": 0.1, "nitrogen": 0.2}, "what": "band alignment of amorphous Ga₀.₉Ti₀.₁O₁.₁₃N₀.₂₈ and GaAs(001), as the mean of 10 stacks", "method": "A stack is periodic, with two abrupt interfaces on GaAs(001), and has no native oxide, interlayer, hydrogen or fixed charge. Both of the channel's faces end in Ga. The insulator has just enough extra anions to take the electrons of the faces' cut bonds. The insulator was melted and quenched between the faces by the learned potential PET-MAD, with every mass set to 25 u, under restraints that keep the channel whole, its back bonds free of anions, the anions apart and the film unpolarised. Then r²SCAN relaxed it for up to about eight steps at one k-point, with the channel's inner planes held, and lined up the two sides by the potentials at their atoms. The insulator's edges are medians over 6 cells of the glass alone, which PET-MAD quenched and r²SCAN relaxed. They are from PBE0 with 1/ε∞ of exact exchange, in one snapshot of PET-MAD's zero-point and 300 K vibrations. The channel's edges are HSE06's at r²SCAN's lattice, with the valence edge raised as spin–orbit coupling raises r²SCAN's. The code is our DFT code, but for the channel's lattice and spin–orbit shift and the glass's ε∞, which are VASP's. The optical permittivity is from r²SCAN in VASP.", "check_against_measurements": {"summary": "This method failed its check, against internal photoemission from one group on 12 channels and photoemission from seven groups on silicon. Between channels, a change in the insulator's conduction edge over the channel's valence edge was 0.68 eV off (root mean square), where 0.5 was allowed and predicting no change gives 0.70. A change of insulator was 0.69 eV off for electrons, against 0.64, and 0.87 for holes, against 0.92. Without silica, both were about twice as far off as predicting no change. Against internal photoemission, the conduction edges of insulators other than silica lay 0.5 eV too low on silicon, on average, and 0.5 eV too high on germanium. Barriers for holes were 0.7 eV too high on average, and Al₂O₃'s and HfO₂'s on silicon 0.9 to 2.3 eV too high. Nine of the alloy channels weren't compared, SiGe among them. The channel's gap, which the barrier for electrons subtracts, is unchecked, as are the density, the permittivity and the bonds.", "properties": {}}, "caveats": ["The potential feels no long-range field, and it sets where the ions near the interface end up, and so the interface's dipole. Melting eight pairs again in r²SCAN moved their mean barriers by up to 0.7 eV, and the standard errors leave that out.", "A stack has a gap if r²SCAN gives it over 0.3 eV at its one k-point. The others are averaged in, and the mean is unsound if they are the majority.", "By our own rule, a cell is partly crystallised if its cations' strongest Bragg peak is over half a perfect crystal's. Glassy ones have 0.15 to 0.4 of it, and some lie between.", "The hybrid's gaps of these glasses can miss those of real films by about 2 eV either way. Silica's is 9.9 eV against a measured 8.9 (Afanas'ev and Stesmans, 2000)."], "percent_of_stacks_with_a_gap": 100.0, "channel_gap_ev": 1.231, "values": {"electron_barrier_ev": 0.167, "hole_barrier_ev": 2.562, "insulator_gap_ev": 3.961, "density_g_cm3": 4.948, "optical_permittivity": 4.007}, "standard_errors_of_sampling": {"electron_barrier_ev": 0.073, "hole_barrier_ev": 0.083, "insulator_gap_ev": 0.067, "density_g_cm3": 0.051, "optical_permittivity": 0.032}, "standard_deviation_between_stacks_ev": 0.19, "with_the_glass_edges_from": {"r2scan": {"electron_barrier_ev": -0.447, "hole_barrier_ev": 1.604}, "hse06": {"electron_barrier_ev": -0.093, "hole_barrier_ev": 2.21}, "dielectric_dependent_pbe0_at_rest": {"electron_barrier_ev": 0.25, "hole_barrier_ev": 2.63}}, "partly_crystallised_but_counted_with_the_rest": {"stacks": "0 of 10", "cells_of_the_glass": "0 of 6"}, "definitions": "The barrier for holes is the channel's valence edge less the insulator's, and that for electrons is the insulator's conduction edge less the channel's. By our own rule, the glass's valence edge passes over one filled level for every 20 anions, which in oxides usually puts it 0.2 to 0.7 eV under the highest, and with nitrogen can put it further. Its conduction edge passes over up to as many empty levels that are spread over fewer than ten atoms.", "run_times": ["r²SCAN and HSE06 on the channel's crystal in our DFT code (8 atoms): 46 s on 16 vCPUs (Intel Xeon).", "melt, quench and vibrations of the glass with PET-MAD, 6 runs (123 atoms): 1,016 to 3,246 s each on 4 vCPUs (AMD EPYC, Intel Xeon).", "r²SCAN relaxation of the glass in our DFT code, 6 runs (123 atoms): 162 to 761 s each on 16 vCPUs (AMD EPYC, Intel Xeon).", "levels of the glass in our DFT code, once with HSE06 and twice with dielectric-dependent PBE0, 6 runs (123 atoms): 412 to 1,396 s each on 16 vCPUs (AMD EPYC, Intel Xeon).", "melt and quench of the insulator on the channel with PET-MAD, 10 runs (258 atoms): 1,329 to 2,389 s each on 16 vCPUs (AMD EPYC).", "r²SCAN relaxation of the stack in our DFT code, 10 runs (258 atoms): 232 to 903 s each on 16 vCPUs (AMD EPYC, Intel Xeon)."]}